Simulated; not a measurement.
{"material": "PdSn₂ with Al on 2 of 16 Sn sites", "family": "alloyed compounds of solder joints and wire bonds", "design": {"compound": "PdSn2", "pad_additive": "none", "pad_percent": 40, "solder_additive": "Al", "solder_percent": 10}, "formula": "Pd4Sn7Al", "started_from": "a measured structure of the plain compound (Solid State Sciences 6, 147, 2004; Crystallography Open Database 1536200)", "space_group_of_that_start": "I4_1/acd", "method": "r²SCAN, at 0 K, with the cell and atoms relaxed and without spin–orbit coupling", "check_against_measurements": {"summary": "For plain compounds the change of volume passed its check against diffraction, where differences between two missed by 1.6 percentage points (root mean square, 106 crystals), or 2.1 for those of Fe and Co (19). So did an additive's effect on it in alloys without Fe or Co, missing by 0.8 in 10 series. The heat was compared with calorimetry on 52 crystals, and on 11 additions, whose effects it missed by 3.7 kJ for each mole of atoms, against a bar of 2.5, and the energy above rivals is unchecked.", "properties": {"change of volume": {"bar": "missed, with an error in an additive's effect of 1.01 percentage points in alloys with Fe or Co, the only ones that missed, against a bar of 1 and 1.7 for predicting no change", "least_change_taken_as_resolved": "2.2 percentage points"}, "heat of reaction": {"bar": "missed, with an error in a change of 11 kJ for each mole of atoms, against a bar of 8 and 27 for predicting no change", "least_change_taken_as_resolved": "11.1 kJ/mol of atoms"}}}, "warnings": "The compound is in the lowest of the ordered structures that were tried, which isn't always the one that is known, and it may form only when hot or under pressure. Most measured compounds of Cu, Ni, Fe and Co give out more heat than is calculated, so a positive heat needn't mean that one doesn't form. The rivals are the elements and a list of binary compounds, calculated in the same way, with no solid solutions or ternary compounds. Phonons aren't tested.", "volume_change_on_forming_from_the_solid_elements_percent": -5.98, "heat_of_formation_kJ_per_mole_of_atoms": -42.42, "energy_above_its_rivals_kJ_per_mole_of_atoms": 2.95, "rivals_lowest_mixture_by_shares_of_the_atoms": {"Sn": 0.083, "PdAl": 0.167, "PdSn2": 0.75}, "largest_move_of_an_atom_on_relaxing_angstrom": 0.18, "largest_strain_of_the_cells_shape_percent": 0.3, "passes_the_test_of_stability": true, "test_of_stability": "On relaxing, no atom moves by over 0.6 Å and the cell's shape strains by at most 12%. The crystal also lies at most 5 kJ for each mole of atoms above its rivals, or, if the compound without additives already lies above its own rivals, at most 5 kJ more than that.", "volume_cubic_angstrom_per_atom": 21.041, "density_g_per_cm3": 8.442, "structure_before_relaxing": {"cell_angstrom": [[12.5569, -3.234, 0.0], [12.5569, 3.234, 0.0], [-1.6658, 0.0, 6.2498]], "symbols": ["Pd", "Pd", "Pd", "Pd", "Pd", "Pd", "Pd", "Pd", "Al", "Al", "Sn", "Sn", "Sn", "Sn", "Sn", "Sn", "Sn", "Sn", "Sn", "Sn", "Sn", "Sn", "Sn", "Sn"], "fractional_positions": [[0.3167, 0.8167, 0.0667], [0.6833, 0.1833, 0.9333], [0.5667, 0.0667, 0.8167], [0.4333, 0.9333, 0.1833], [0.1833, 0.6833, 0.4333], [0.8167, 0.3167, 0.5667], [0.9333, 0.4333, 0.6833], [0.0667, 0.5667, 0.3167], [0.0026, 0.9974, 0.75], [0.9974, 0.0026, 0.25], [0.25, 0.25, 0.9974], [0.75, 0.75, 0.0026], [0.4974, 0.5026, 0.25], [0.5026, 0.4974, 0.75], [0.75, 0.75, 0.5026], [0.25, 0.25, 0.4974], [0.9672, 0.7828, 0.0328], [0.0328, 0.2172, 0.9672], [0.5328, 0.7172, 0.7828], [0.4672, 0.2828, 0.2172], [0.2828, 0.4672, 0.7172], [0.7172, 0.5328, 0.2828], [0.2172, 0.0328, 0.4672], [0.7828, 0.9672, 0.5328]]}, "structure_after_relaxing": {"cell_angstrom": [[12.5107, -3.2308, -0.0225], [12.5107, 3.2308, -0.0225], [-1.6709, 0.0, 6.2498]], "symbols": ["Pd", "Pd", "Pd", "Pd", "Pd", "Pd", "Pd", "Pd", "Al", "Al", "Sn", "Sn", "Sn", "Sn", "Sn", "Sn", "Sn", "Sn", "Sn", "Sn", "Sn", "Sn", "Sn", "Sn"], "fractional_positions": [[0.29312, 0.82861, 0.06249], [0.70688, 0.17139, 0.93751], [0.56789, 0.06746, 0.81926], [0.43211, 0.93254, 0.18074], [0.17139, 0.70688, 0.43751], [0.82861, 0.29312, 0.56249], [0.93254, 0.43211, 0.68074], [0.06746, 0.56789, 0.31926], [0.00114, 0.99886, 0.75], [0.99886, 0.00114, 0.25], [0.24786, 0.24973, 0.99972], [0.75214, 0.75027, 0.00028], [0.50255, 0.49745, 0.25], [0.49745, 0.50255, 0.75], [0.75027, 0.75214, 0.50028], [0.24973, 0.24786, 0.49972], [0.97203, 0.78785, 0.03836], [0.02797, 0.21215, 0.96164], [0.53506, 0.71288, 0.78342], [0.46494, 0.28712, 0.21658], [0.28712, 0.46494, 0.71658], [0.71288, 0.53506, 0.28342], [0.21215, 0.02797, 0.46164], [0.78785, 0.97203, 0.53836]]}, "additives_sites": "One ordered arrangement, the lowest that the learned potential PET-MAD found on relaxing candidates. It also gave the starting volume.", "unused_percentage": "Where the design's additive is \"none\", nothing is added, and the percentage beside it has no effect.", "run_times": ["search of arrangements with the learned potential PET-MAD (24 atoms): 41 s on 16 vCPUs (AMD EPYC).", "r²SCAN relaxation of the cell, 2 runs (24 atoms): 222 to 319 s each on 16 vCPUs (AMD EPYC, Intel Xeon).", "r²SCAN bands in the DFT code (24 atoms): 78 s on 16 vCPUs (AMD EPYC)."]}